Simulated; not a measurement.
{"material": "amorphous Ti₀.₇Si₀.₃O₂ on monolayer WS₂", "family": "amorphous insulators on monolayer channels", "design": {"channel": "WS2", "host": "Ti", "guest": "Si", "share": 0.3, "nitrogen": 0}, "what": "one periodic stack of amorphous Ti₀.₇Si₀.₃O₂ and monolayer WS₂, with two interfaces", "formula": "Ti28W12H8O84S24Si12", "method": "A stack is periodic, with one perfect trigonal prismatic sheet of 12 formula units between the two faces of a film of the insulator. The film was melted and quenched alone by the learned potential PET-MAD, with every mass set to 25 u, and four hydrogens on each face, which extra anions balance (two H₂O in an oxide). Restraints kept it within 21 Å, the anions apart, and each hydrogen on an anion near its face. That potential, with D3's dispersion, laid the sheet on the film and set the stack's height. Then r²SCAN+rVV10 relaxed its atoms for up to about eight steps at Γ, and r²SCAN at one other k-point lined up the sheet and the film's middle by the potentials at their atoms. The insulator's edges are medians over 6 cells of the glass alone, which PET-MAD quenched and r²SCAN relaxed. They are from PBE0 with 1/ε∞ of exact exchange, in one snapshot of PET-MAD's zero-point and 300 K vibrations. The sheet is cut from the 2H crystal, as r²SCAN+rVV10 relaxes that. Its edges are the free sheet's in HSE06, each moved as spin–orbit coupling moves r²SCAN's. The code is our DFT code, but for the crystal, the spin–orbit shifts and the glass's ε∞, which are VASP's.", "check_against_measurements": {"summary": "This method failed its check, against 20 barriers for holes by photoemission on MoS₂ and WS₂ of one or more layers. A change of insulator was 1.31 eV off (root mean square), where 0.5 was allowed and predicting no change gives 1.28. The values were 1.0 eV off, and the worst, one each of TiO₂ and ZnO, 2.5 eV. Three changes of channel on silica were 0.95 eV off, against 0.57. Six conduction edges by internal photoemission were from 0.4 eV too low to 1.4 eV too high. These figures are from before hydrogen was tethered to the anions in the melt. The channel's gap, which the barrier for electrons subtracts, is unchecked, as are the density, the permittivity and the bonds.", "properties": {}}, "caveats": ["The barriers rest on the dipoles of the film's faces, which the potential and the assumed amount of hydrogen set, and the standard errors leave that out. The potential feels no long-range field, and nothing keeps a film unpolarised. So a stack's barriers are for the film's middle, between faces whose own can differ by 2 eV. An insulator that is grown on a sheet may meet it quite differently, and its screening of the sheet's gap isn't included.", "A stack has a gap if r²SCAN gives it over 0.3 eV at its one k-point. The others are averaged in, and the mean is unsound if they are the majority.", "By our own rule, a cell is partly crystallised if its cations' strongest Bragg peak is over half a perfect crystal's. Glassy ones have 0.15 to 0.4 of it, and some lie between.", "The hybrid's gaps of these glasses can miss those of real films by about 2 eV either way. Silica's is 9.9 eV against a measured 8.9 (Afanas'ev and Stesmans, 2000).", "The quick quench leaves defects in some films, such as molecules of water, or silicon with under four anions."], "this_stack": {"electron_barrier_ev": 0.399, "hole_barrier_ev": 3.405, "r2scan_gap_at_one_k_point_ev": 1.384}, "mean_of_all_stacks": {"electron_barrier_ev": 0.587, "hole_barrier_ev": 3.224, "percent_with_a_gap": 100.0}, "partly_crystallised": false, "strongest_bragg_peak_of_the_cations": 0.244, "closest_pair_across_without_hydrogen": {"atoms": "S–O", "angstrom": 2.8}, "hydrogens_on_no_anion": 0, "oxygens_with_two_or_more_hydrogens": 0, "silicons_with_under_four_anions": 0, "quench_ps": 13.8, "structure_from_learned_potential": {"lattice_angstrom": [[10.97, 0.0, 0.0], [-5.485, 9.5, 0.0], [0.0, 0.0, 27.307]], "sites_fractional": [["W", 0.1664, 0.6789, 0.0512], ["S", 0.8341, 0.3464, 0.9938], ["S", 0.8334, 0.3461, 0.108], ["W", 0.3337, 0.013, 0.0512], ["S", 0.9988, 0.6774, 0.9943], ["S", 0.0005, 0.6799, 0.1077], ["W", 0.1671, 0.1793, 0.0512], ["S", 0.8341, 0.8455, 0.9934], ["S", 0.8338, 0.8456, 0.1077], ["W", 0.3331, 0.5125, 0.0509], ["S", 0.0005, 0.1792, 0.994], ["S", 0.9997, 0.1794, 0.1081], ["W", 0.5009, 0.8461, 0.051], ["S", 0.1665, 0.5132, 0.994], ["S", 0.1664, 0.5126, 0.1082], ["W", 0.4997, 0.3458, 0.0508], ["S", 0.1674, 0.0131, 0.9941], ["S", 0.1666, 0.0121, 0.1082], ["W", 0.6667, 0.6794, 0.0506], ["S", 0.3328, 0.3458, 0.9937], ["S", 0.3338, 0.3468, 0.1081], ["W", 0.8331, 0.0121, 0.0507], ["S", 0.4998, 0.6791, 0.9936], ["S", 0.5003, 0.679, 0.1079], ["W", 0.6669, 0.1791, 0.0509], ["S", 0.334, 0.846, 0.9945], ["S", 0.3334, 0.846, 0.1082], ["W", 0.8327, 0.5119, 0.0512], ["S", 0.4997, 0.1787, 0.9938], ["S", 0.5006, 0.1801, 0.1083], ["W", 0.0005, 0.8458, 0.0506], ["S", 0.6673, 0.5127, 0.9936], ["S", 0.6657, 0.5133, 0.1075], ["W", 0.9999, 0.346, 0.0511], ["S", 0.6668, 0.0124, 0.9936], ["S", 0.6674, 0.0129, 0.1081], ["O", 0.0623, 0.8761, 0.7299], ["O", 0.0903, 0.4809, 0.5971], ["O", 0.8273, 0.9182, 0.7841], ["O", 0.7475, 0.753, 0.2205], ["O", 0.3189, 0.4811, 0.4712], ["O", 0.5661, 0.4822, 0.2601], ["O", 0.7896, 0.6607, 0.765], ["Si", 0.2415, 0.1946, 0.7999], ["Si", 0.7939, 0.0406, 0.8007], ["O", 0.5932, 0.2248, 0.8237], ["O", 0.8979, 0.5673, 0.5653], ["O", 0.4779, 0.214, 0.2376], ["O", 0.5694, 0.4151, 0.7177], ["O", 0.5688, 0.7214, 0.3132], ["Ti", 0.502, 0.148, 0.5836], ["O", 0.9632, 0.822, 0.6104], ["Si", 0.8162, 0.7763, 0.8084], ["Ti", 0.7733, 0.5352, 0.72], ["O", 0.2685, 0.7793, 0.704], ["O", 0.9558, 0.8102, 0.838], ["O", 0.7978, 0.7428, 0.5342], ["Ti", 0.8108, 0.6537, 0.5902], ["O", 0.3667, 0.4329, 0.6605], ["O", 0.9922, 0.6095, 0.2757], ["Ti", 0.7517, 0.8913, 0.5351], ["O", 0.9315, 0.0401, 0.5469], ["O", 0.1758, 0.9653, 0.4415], ["O", 0.9992, 0.2887, 0.5154], ["O", 0.2001, 0.2136, 0.4903], ["Si", 0.3837, 0.2432, 0.3683], ["Ti", 0.6175, 0.0326, 0.4513], ["Ti", 0.549, 0.2624, 0.7627], ["O", 0.3529, 0.6621, 0.6241], ["Ti", 0.5391, 0.7344, 0.3785], ["Si", 0.8766, 0.4787, 0.2427], ["Ti", 0.0879, 0.2019, 0.5511], ["O", 0.6854, 0.8945, 0.5948], ["O", 0.7363, 0.3782, 0.2751], ["O", 0.0899, 0.3934, 0.4239], ["Ti", 0.7279, 0.6864, 0.4647], ["O", 0.0918, 0.3639, 0.8915], ["Ti", 0.4729, 0.5273, 0.5269], ["Ti", 0.2046, 0.3132, 0.4326], ["O", 0.6529, 0.1256, 0.5895], ["O", 0.1908, 0.0977, 0.5659], ["O", 0.6328, 0.968, 0.8198], ["Ti", 0.0867, 0.6129, 0.5643], ["Ti", 0.1507, 0.9237, 0.6004], ["O", 0.6399, 0.9204, 0.3996], ["O", 0.1944, 0.0674, 0.8368], ["O", 0.9327, 0.5524, 0.3668], ["O", 0.8206, 0.1545, 0.7575], ["O", 0.2987, 0.4221, 0.5629], ["O", 0.8253, 0.1566, 0.4219], ["O", 0.5862, 0.4759, 0.4907], ["O", 0.7038, 0.4229, 0.4164], ["Ti", 0.8613, 0.0044, 0.409], ["Ti", 0.5053, 0.0325, 0.8146], ["O", 0.0032, 0.3923, 0.8037], ["O", 0.568, 0.7041, 0.5086], ["O", 0.1631, 0.7522, 0.6106], ["O", 0.3702, 0.9804, 0.6033], ["O", 0.1367, 0.8217, 0.9089], ["O", 0.448, 0.1838, 0.5201], ["O", 0.623, 0.6523, 0.41], ["Ti", 0.0946, 0.9694, 0.3792], ["O", 0.7476, 0.5786, 0.6568], ["Si", 0.9554, 0.6668, 0.3251], ["O", 0.1655, 0.2847, 0.8094], ["Ti", 0.5319, 0.4414, 0.6492], ["O", 0.2385, 0.1522, 0.7431], ["Si", 0.6749, 0.0171, 0.6251], ["O", 0.6888, 0.2267, 0.4761], ["Ti", 0.2546, 0.0823, 0.5043], ["O", 0.7405, 0.3482, 0.7416], ["O", 0.5095, 0.2781, 0.6253], ["O", 0.9461, 0.3898, 0.2207], ["O", 0.9353, 0.4819, 0.4624], ["Si", 0.9845, 0.1902, 0.6665], ["O", 0.5093, 0.2968, 0.3295], ["O", 0.9056, 0.9238, 0.3615], ["Ti", 0.2227, 0.577, 0.4454], ["O", 0.2489, 0.1012, 0.3482], ["O", 0.0743, 0.8205, 0.343], ["O", 0.0583, 0.1267, 0.4126], ["Ti", 0.2516, 0.4684, 0.6197], ["O", 0.5409, 0.9366, 0.6608], ["Ti", 0.1475, 0.8781, 0.846], ["O", 0.8823, 0.6816, 0.4421], ["Ti", 0.2355, 0.835, 0.4662], ["O", 0.0087, 0.075, 0.6947], ["O", 0.4158, 0.3085, 0.8053], ["O", 0.2104, 0.6645, 0.5067], ["O", 0.4341, 0.2134, 0.4219], ["Si", 0.8702, 0.5387, 0.4207], ["Si", 0.573, 0.3419, 0.2749], ["Si", 0.0402, 0.2934, 0.8381], ["O", 0.089, 0.2494, 0.6186], ["O", 0.4653, 0.0799, 0.7519], ["O", 0.3278, 0.351, 0.3823], ["Ti", 0.5815, 0.3138, 0.4626], ["O", 0.8218, 0.1153, 0.652], ["O", 0.026, 0.3329, 0.6974], ["O", 0.8315, 0.5375, 0.1957], ["O", 0.3565, 0.9475, 0.8504], ["Ti", 0.6711, 0.6636, 0.2787], ["O", 0.1855, 0.8945, 0.5271], ["O", 0.6801, 0.7064, 0.845], ["O", 0.8187, 0.8861, 0.4613], ["O", 0.9046, 0.1362, 0.8439], ["Ti", 0.9029, 0.302, 0.4663], ["Ti", 0.3535, 0.8184, 0.6455], ["Si", 0.1265, 0.0314, 0.706], ["O", 0.1491, 0.7504, 0.8002], ["O", 0.6666, 0.9815, 0.5034], ["O", 0.1709, 0.7069, 0.4201], ["O", 0.5839, 0.5432, 0.5866], ["Ti", 0.9133, 0.3453, 0.7456], ["O", 0.4248, 0.9467, 0.4563], ["O", 0.3629, 0.6554, 0.3992], ["O", 0.9623, 0.5584, 0.7229], ["Ti", 0.1103, 0.739, 0.7379], ["O", 0.2039, 0.0271, 0.6567], ["O", 0.8083, 0.6655, 0.3148], ["H", 0.5029, 0.227, 0.2034], ["H", 0.811, 0.851, 0.2141], ["H", 0.9931, 0.3617, 0.2439], ["H", 0.8141, 0.615, 0.2], ["H", 0.6201, 0.7467, 0.8425], ["H", 0.2271, 0.836, 0.9195], ["H", 0.4508, 0.3184, 0.8383], ["H", 0.0566, 0.2988, 0.9186]]}, "structure_after_r2scan": {"lattice_angstrom": [[10.97, 0.0, 0.0], [-5.485, 9.5, 0.0], [0.0, 0.0, 27.307]], "sites_fractional": [["W", 0.1656, 0.7061, 0.0523], ["S", 0.8328, 0.373, 0.9944], ["S", 0.8327, 0.3717, 0.109], ["W", 0.3327, 0.0398, 0.0521], ["S", 0.9974, 0.7041, 0.9952], ["S", 0.9994, 0.7067, 0.1095], ["W", 0.1669, 0.2062, 0.052], ["S", 0.8332, 0.8728, 0.9942], ["S", 0.8331, 0.8733, 0.109], ["W", 0.3329, 0.5397, 0.052], ["S", 1.0, 0.2063, 0.9947], ["S", 0.9996, 0.2063, 0.1092], ["W", 0.5005, 0.8729, 0.0522], ["S", 0.1666, 0.5408, 0.9946], ["S", 0.166, 0.5394, 0.1096], ["W", 0.4994, 0.3731, 0.0519], ["S", 0.1665, 0.0396, 0.9944], ["S", 0.1661, 0.0395, 0.1096], ["W", 0.6661, 0.7061, 0.0517], ["S", 0.333, 0.3732, 0.9944], ["S", 0.3329, 0.373, 0.1095], ["W", 0.8327, 0.0395, 0.0517], ["S", 0.4994, 0.7061, 0.9944], ["S", 0.5, 0.706, 0.1096], ["W", 0.6664, 0.2057, 0.0518], ["S", 0.334, 0.873, 0.9955], ["S", 0.3332, 0.873, 0.1096], ["W", 0.8321, 0.5389, 0.0524], ["S", 0.4994, 0.2062, 0.9945], ["S", 0.5001, 0.2065, 0.1094], ["W", 0.0, 0.873, 0.0518], ["S", 0.6662, 0.5393, 0.9944], ["S", 0.6651, 0.5397, 0.1092], ["W", 0.9998, 0.3734, 0.0519], ["S", 0.6661, 0.0391, 0.9942], ["S", 0.667, 0.0398, 0.1095], ["O", 0.0696, 0.874, 0.7311], ["O", 0.0875, 0.4704, 0.597], ["O", 0.8303, 0.9158, 0.7831], ["O", 0.751, 0.7431, 0.2224], ["O", 0.3137, 0.4705, 0.4713], ["O", 0.5602, 0.4719, 0.2631], ["O", 0.7947, 0.6591, 0.7624], ["Si", 0.2456, 0.1931, 0.7987], ["Si", 0.7981, 0.0385, 0.8002], ["O", 0.5973, 0.2211, 0.8223], ["O", 0.8982, 0.56, 0.5646], ["O", 0.4683, 0.2014, 0.2417], ["O", 0.5707, 0.4118, 0.7171], ["O", 0.5672, 0.7148, 0.3135], ["Ti", 0.5052, 0.1387, 0.5842], ["O", 0.9642, 0.8152, 0.6097], ["Si", 0.8174, 0.7722, 0.8064], ["Ti", 0.7756, 0.5294, 0.7189], ["O", 0.2712, 0.7737, 0.7047], ["O", 0.9565, 0.8057, 0.8361], ["O", 0.7956, 0.7325, 0.5336], ["Ti", 0.8122, 0.6468, 0.5899], ["O", 0.3646, 0.4202, 0.6601], ["O", 0.9892, 0.5992, 0.2757], ["Ti", 0.7518, 0.8814, 0.5347], ["O", 0.9309, 0.0322, 0.5461], ["O", 0.1752, 0.9556, 0.442], ["O", 0.0044, 0.2813, 0.5139], ["O", 0.2045, 0.2066, 0.4906], ["Si", 0.3821, 0.2321, 0.3695], ["Ti", 0.6169, 0.0229, 0.4512], ["Ti", 0.5509, 0.258, 0.7627], ["O", 0.3506, 0.6508, 0.6243], ["Ti", 0.5365, 0.7246, 0.3783], ["Si", 0.8717, 0.4687, 0.2427], ["Ti", 0.0898, 0.1927, 0.551], ["O", 0.6865, 0.8842, 0.5947], ["O", 0.732, 0.3679, 0.2752], ["O", 0.0876, 0.3833, 0.4225], ["Ti", 0.7238, 0.6735, 0.4642], ["O", 0.1074, 0.3658, 0.888], ["Ti", 0.4716, 0.5174, 0.528], ["Ti", 0.2003, 0.3016, 0.4329], ["O", 0.6561, 0.116, 0.5898], ["O", 0.1909, 0.0888, 0.5654], ["O", 0.6376, 0.965, 0.82], ["Ti", 0.087, 0.604, 0.5647], ["Ti", 0.1524, 0.9165, 0.6003], ["O", 0.6386, 0.9097, 0.4002], ["O", 0.1941, 0.0656, 0.8357], ["O", 0.9312, 0.5412, 0.3672], ["O", 0.822, 0.1505, 0.7565], ["O", 0.2955, 0.4125, 0.5632], ["O", 0.8242, 0.1464, 0.4219], ["O", 0.5844, 0.4655, 0.4912], ["O", 0.7021, 0.4125, 0.4174], ["Ti", 0.8583, 0.9925, 0.4088], ["Ti", 0.5096, 0.0283, 0.8134], ["O", 0.0049, 0.39, 0.8018], ["O", 0.5648, 0.6931, 0.5085], ["O", 0.1638, 0.7439, 0.6107], ["O", 0.3722, 0.9715, 0.6039], ["O", 0.1415, 0.8276, 0.9082], ["O", 0.4494, 0.1735, 0.5209], ["O", 0.6184, 0.64, 0.4099], ["Ti", 0.0928, 0.9581, 0.3798], ["O", 0.7483, 0.569, 0.6553], ["Si", 0.952, 0.655, 0.3253], ["O", 0.1661, 0.2814, 0.8045], ["Ti", 0.5319, 0.4322, 0.6493], ["O", 0.2499, 0.1493, 0.7423], ["Si", 0.6764, 0.0064, 0.6255], ["O", 0.6891, 0.2171, 0.4764], ["Ti", 0.2567, 0.073, 0.5037], ["O", 0.7409, 0.3428, 0.7398], ["O", 0.513, 0.2696, 0.6258], ["O", 0.934, 0.3726, 0.2219], ["O", 0.9358, 0.4728, 0.4625], ["Si", 0.9861, 0.1823, 0.667], ["O", 0.5108, 0.2871, 0.3323], ["O", 0.9042, 0.9132, 0.3616], ["Ti", 0.2202, 0.5655, 0.4454], ["O", 0.2472, 0.0908, 0.3489], ["O", 0.0713, 0.8085, 0.3441], ["O", 0.0562, 0.1141, 0.4139], ["Ti", 0.2497, 0.4579, 0.6206], ["O", 0.5417, 0.926, 0.6608], ["Ti", 0.1482, 0.8762, 0.8451], ["O", 0.8806, 0.6715, 0.4422], ["Ti", 0.2349, 0.8239, 0.4663], ["O", 0.016, 0.0725, 0.6962], ["O", 0.4187, 0.3077, 0.8051], ["O", 0.2089, 0.6551, 0.5067], ["O", 0.4308, 0.2008, 0.4234], ["Si", 0.8689, 0.5287, 0.4209], ["Si", 0.5694, 0.3321, 0.2767], ["Si", 0.0458, 0.2922, 0.8358], ["O", 0.0878, 0.2387, 0.6181], ["O", 0.4709, 0.0762, 0.7509], ["O", 0.326, 0.3401, 0.3835], ["Ti", 0.5798, 0.3027, 0.4636], ["O", 0.8227, 0.1022, 0.653], ["O", 0.0278, 0.328, 0.6958], ["O", 0.825, 0.5311, 0.1973], ["O", 0.3573, 0.9455, 0.8471], ["Ti", 0.6694, 0.6549, 0.2795], ["O", 0.1871, 0.8867, 0.5274], ["O", 0.6773, 0.6952, 0.8407], ["O", 0.815, 0.8736, 0.461], ["O", 0.9095, 0.136, 0.8428], ["Ti", 0.9036, 0.2926, 0.4657], ["Ti", 0.3533, 0.809, 0.6462], ["Si", 0.1336, 0.0279, 0.7063], ["O", 0.1483, 0.7411, 0.8009], ["O", 0.6655, 0.9714, 0.5034], ["O", 0.1688, 0.6971, 0.4202], ["O", 0.5822, 0.5344, 0.5863], ["Ti", 0.9146, 0.341, 0.7443], ["O", 0.424, 0.9363, 0.4566], ["O", 0.3594, 0.6442, 0.3987], ["O", 0.9633, 0.553, 0.7217], ["Ti", 0.1116, 0.7324, 0.739], ["O", 0.2067, 0.0207, 0.6563], ["O", 0.8041, 0.6531, 0.3166], ["H", 0.4895, 0.2071, 0.2073], ["H", 0.7759, 0.8297, 0.2056], ["H", 0.0342, 0.4104, 0.2224], ["H", 0.8124, 0.6117, 0.2022], ["H", 0.6225, 0.7413, 0.8431], ["H", 0.2321, 0.8431, 0.9194], ["H", 0.4538, 0.3335, 0.8381], ["H", 0.0608, 0.3119, 0.9168]]}, "definitions": "The barrier for holes is the channel's valence edge less the insulator's, and that for electrons is the insulator's conduction edge less the channel's. By our own rule, the glass's valence edge passes over one filled level for every 20 anions, which in oxides usually puts it 0.2 to 0.7 eV under the highest, and with nitrogen can put it further. Its conduction edge passes over up to as many empty levels that are spread over fewer than ten atoms.", "run_times": ["r²SCAN and HSE06 on the channel in our DFT code, 2 runs (3 to 12 atoms): 22 to 28 s each on 16 vCPUs (AMD EPYC, Intel Xeon).", "melt, quench and vibrations of the glass with PET-MAD, 6 runs (108 atoms): 1,566 to 6,342 s each on 4 vCPUs (AMD EPYC, Intel Xeon).", "r²SCAN relaxation of the glass in our DFT code, 6 runs (108 atoms): 240 to 844 s each on 16 vCPUs (AMD EPYC, Intel Xeon).", "levels of the glass in our DFT code, once with HSE06 and twice with dielectric-dependent PBE0, 6 runs (108 atoms): 323 to 597 s each on 16 vCPUs (AMD EPYC, Intel Xeon).", "melt and quench of the film with PET-MAD, 16 runs (132 atoms): 2,001 to 2,601 s each on 4 vCPUs (AMD EPYC).", "relaxation of the sheet on the film with PET-MAD and D3, 16 runs (168 atoms): 428 to 1,498 s each on 4 vCPUs (AMD EPYC).", "r²SCAN+rVV10 relaxation of the stack in our DFT code, 16 runs (168 atoms): 64 to 154 s each on 16 vCPUs (AMD EPYC, Intel Xeon)."]}